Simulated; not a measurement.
{"material": "amorphous Si₆₃B₂₁Mg₁₆ oxynitride with 22% N", "nominal_atomic_percent": {"B": 8.19, "Mg": 6.24, "N": 13.42, "O": 47.57, "Si": 24.58}, "how_its_cells_were_made": "The learned potential PET-MAD-S 1.6 cooled 6 melts of about 102 atoms (starting temperature 4100 to 4400 K) at 110 to 120 K/ps, with its pressure corrected to DFT's, to 45% of their starting temperature, and then to 300 K in a few ps. VASP, in r²SCAN+rVV10 without spin, then relaxed each glass's atoms and volume at 0 K. Springs kept the hot anions from pairing. So fast a quench leaves more disorder than a real glass has, and the composition may really crystallise or unmix.", "caution": "Some of these results are doubtful; see the notes after them.", "cell": "Number 1 of 6. One cell's values scatter about the glass's.", "atoms_in_the_cell": {"B": 8, "Mg": 6, "N": 14, "O": 47, "Si": 25}, "structure": {"method": "A learned potential's quench, last relaxed in r²SCAN+rVV10 by our DFT code.", "cubic_cell_side_angstrom": 10.807, "positions_angstrom": {"B": [[5.44, 9.04, 5.19], [1.56, 6.3, 7.56], [8.19, 0.31, 6.07], [8.08, 6.6, 2.22], [1.48, 9.74, 8.0], [2.32, 5.1, 5.69], [2.11, 3.05, 10.43], [1.94, 9.07, 3.52]], "Mg": [[5.32, 9.5, 10.2], [0.35, 1.14, 8.67], [7.13, 10.6, 3.24], [0.36, 2.91, 5.72], [2.72, 7.86, 5.66], [5.58, 5.69, 0.94]], "N": [[2.72, 9.1, 7.5], [10.6, 9.64, 1.28], [4.64, 6.57, 2.54], [8.74, 7.62, 1.47], [1.5, 6.21, 6.27], [2.02, 6.64, 8.79], [5.4, 9.73, 6.47], [4.34, 0.38, 0.08], [3.71, 5.57, 5.23], [4.33, 8.51, 4.57], [1.42, 9.39, 4.66], [0.92, 9.65, 9.25], [2.57, 8.41, 2.49], [7.98, 0.88, 4.78]], "O": [[6.73, 8.94, 4.43], [7.69, 5.41, 1.61], [9.08, 8.9, 9.98], [7.89, 3.14, 8.6], [9.86, 1.4, 2.2], [7.85, 2.85, 1.03], [1.94, 3.87, 5.64], [2.67, 3.12, 0.84], [10.09, 4.01, 1.72], [3.09, 0.33, 5.77], [1.84, 6.39, 0.65], [4.62, 2.77, 9.5], [3.73, 3.81, 3.2], [8.55, 1.02, 7.21], [9.25, 8.92, 3.72], [2.18, 1.87, 9.67], [4.64, 4.57, 7.65], [1.59, 4.19, 9.86], [3.94, 5.28, 10.18], [8.2, 3.33, 6.03], [2.16, 5.78, 3.2], [1.27, 2.79, 2.9], [7.14, 3.14, 3.51], [8.56, 7.29, 5.84], [7.82, 6.71, 3.53], [10.01, 0.54, 10.41], [4.01, 8.16, 9.85], [7.99, 9.8, 6.46], [9.73, 3.08, 4.14], [4.96, 9.68, 2.25], [6.95, 7.9, 7.82], [3.42, 1.23, 2.56], [8.96, 4.77, 10.28], [8.29, 5.67, 7.94], [6.32, 5.97, 6.16], [5.48, 3.78, 1.37], [6.52, 8.21, 0.23], [0.62, 1.22, 4.94], [0.93, 10.7, 7.11], [6.01, 1.21, 2.19], [4.22, 7.09, 7.33], [6.55, 10.24, 8.9], [6.35, 4.92, 9.68], [10.39, 2.7, 7.59], [8.07, 10.29, 1.28], [0.22, 7.25, 2.63], [3.96, 0.58, 8.21]], "Si": [[3.84, 1.33, 9.63], [8.18, 2.54, 4.59], [4.3, 8.23, 2.91], [3.33, 7.82, 8.5], [9.98, 8.41, 2.31], [2.32, 5.63, 10.14], [8.68, 4.24, 0.97], [4.77, 5.77, 6.54], [3.88, 10.37, 6.96], [8.78, 2.59, 7.37], [3.76, 5.43, 3.5], [1.48, 0.07, 5.51], [6.77, 9.51, 7.54], [9.57, 0.23, 1.17], [7.54, 6.7, 6.95], [4.88, 4.31, 9.22], [2.82, 2.74, 2.42], [8.11, 8.02, 4.48], [7.99, 8.71, 0.4], [7.87, 4.65, 9.1], [6.51, 2.8, 2.02], [10.51, 9.65, 10.29], [10.5, 2.79, 2.74], [4.58, 0.43, 1.71], [1.73, 6.92, 2.17]]}}, "density": {"method": "The volume that VASP's r²SCAN+rVV10 gave after the learned potential's quench.", "known_error": "It was 4% from the measured density (root mean square) in 45 oxide glasses and dense films.", "g_per_cm3": 2.48}, "thermal_conductivity": {"method": "Calculated by the harmonic theory of Allen and Feldman, in r²SCAN+rVV10 without spin, by our plane-wave PAW DFT code. That relaxed the cell's atoms again at its volume, to 0.003 eV/Å, and found its force constants by perturbation theory, at 500 eV and Γ. They were interpolated to 4×4×4 wavevectors, with the long-ranged forces of the Born charges. A mode's diffusivity sums its couplings to the others by the heat flux, and we gave that sum's delta function a Gaussian's standard deviation of 1.6 meV, which is four spacings of the lower half of the modes. The modes have Bose–Einstein statistics, and the structure is frozen at every temperature. Anharmonicity, the long free paths of sound waves, any electrons' heat and a film's interfaces are left out.", "known_error": "It usually reads low, and it failed its check on films. For about 55 bulk oxide glasses at room temperature, it gave a median 0.8 of the measured value, and 0.65 to 1.1 for eight in ten. About a quarter of those were measured as diffusivities, which we multiplied by our own heat capacities. For 19 oxide and nitride films the median was 0.8 too, but that range was 0.5 to 1.6, and it predicted the changes between one laboratory's films no better than assuming none. In–Zn and In–Ga–Zn oxides read 0.45 to 0.75, and no oxide of Hf or Zr could be checked. Other temperatures are nearly unchecked, and the cold values can be much lower still, as Si₃N₄'s was at 100 K.", "at_300_k_w_per_m_k": 0.879, "along_x_y_and_z_at_300_k_w_per_m_k": [0.73, 0.934, 0.973], "by_temperature_w_per_m_k": {"100 K": 0.414, "150 K": 0.592, "200 K": 0.719, "250 K": 0.811, "300 K": 0.879, "400 K": 0.972, "500 K": 1.03, "600 K": 1.07}}, "dielectric_response": {"method": "Perturbation theory in r²SCAN+rVV10 by our DFT code, on a shifted 2×2×2 mesh, with the ions' part from the harmonic modes at Γ. One soft mode can dominate that part in a cell.", "known_error": "These weren't themselves checked against measurements. In 356 oxide cells both constants were a median 2% above those of a method in VASP, whose static constant erred by about 25% against measured oxides. That one was 1.6 to 1.8 times too high for five of nine films with much La or Zr, and only 0.4 to 0.6 of the four highest measured constants, those of Nb₂O₅, SrTa₂O₆, LaLuO₃ and a bismuth borate.", "electronic_dielectric_constant": 2.62, "static_dielectric_constant": 5.61, "mean_born_charges_e": {"B": 1.9, "Mg": 2.04, "N": -1.94, "O": -1.7, "Si": 3.19}}, "notes_on_the_results": {"caution": ["In this cell, as last relaxed in r²SCAN+rVV10 by our DFT code, boron has only two neighbours within 2 Å at 2 of 8 sites. The learned potential's fast quench often leaves such atoms, which a real glass needn't have. In r²SCAN+rVV10, cells with them typically have a harmonic mode at 1,800 to 2,100 cm⁻¹, which cells without them lack."]}, "run_times": ["r²SCAN+rVV10 relaxation, perturbation theory with a field and Allen–Feldman sums in our DFT code (100 atoms): 369 s on 16 vCPUs (AMD EPYC)."]}